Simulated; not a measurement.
{"series": "The ions of YHₙ, in the gas", "what_changes": "the number of H ligands, n", "about": "These values are gathered from the members' own records, and the series may have further members that aren't given here. A pair of members is compared in the methods that have both. The methods disagree on it if two put it in opposite orders, each by more than any stated margin, and it's otherwise too close to tell if one is within that margin. Signs are counted likewise. A percentage is null where the mean size is within the margin. Agreement between methods doesn't show that they're right.", "quantities": [{"quantity": "the vertical ionisation energy, in eV", "methods_and_checks": ["Single points in PySCF, in a triple-zeta basis with diffuse functions (quadruple zeta for CCSD(T)), on ωB97X-D3(BJ) structures, with a shared spin–orbit shift and, unless the value is vertical, zero-point energy. A member may never have been made. The check that follows covers only the members that are marked as within it. On 24 measured vertical ionisation energies of transition metals' compounds (d⁰ and d¹⁰ halides and oxides, metallocenes and two carbonyls), ωB97M-V is off by a mean of 0.22 eV (2.3%), which passes the limit of 5% that was set beforehand, as do its trends."], "members": [{"member": "YH", "ωB97M-V": 6.36, "PBE0-D3(BJ)": 6.19, "r²SCAN-D4": 6.03, "B2GP-PLYP-D3(BJ)": 6.28, "CCSD(T)": 6.41}, {"member": "YH2", "ωB97M-V": 6.21, "PBE0-D3(BJ)": 6.29, "r²SCAN-D4": 6.29, "B2GP-PLYP-D3(BJ)": 6.27, "CCSD(T)": 6.24}, {"member": "YH3", "ωB97M-V": 9.6, "PBE0-D3(BJ)": 9.22, "r²SCAN-D4": 9.03, "B2GP-PLYP-D3(BJ)": 9.44, "CCSD(T)": 9.58}], "agreement": {"margin": 0.05, "all methods": {"on_each_member's_sign": {"agree": 3, "disagree": 0}, "on_each_pair's_order": {"agree": 2, "disagree": 1}}, "PBE0-D3(BJ) against ωB97M-V": {"on_each_member's_sign": {"agree": 3, "disagree": 0}, "on_each_pair's_order": {"agree": 2, "disagree": 1}, "mean_difference": -0.157, "mean_absolute_difference_as_percent_of_the_mean_size": 2.8, "mean_absolute_difference_in_changes_between_members_as_percent_of_their_mean_size": 13.6}, "r²SCAN-D4 against ωB97M-V": {"on_each_member's_sign": {"agree": 3, "disagree": 0}, "on_each_pair's_order": {"agree": 2, "disagree": 1}, "mean_difference": -0.273, "mean_absolute_difference_as_percent_of_the_mean_size": 4.4, "mean_absolute_difference_in_changes_between_members_as_percent_of_their_mean_size": 19.2}, "B2GP-PLYP-D3(BJ) against ωB97M-V": {"on_each_member's_sign": {"agree": 3, "disagree": 0}, "on_each_pair's_order": {"agree": 2, "disagree": 0, "too_close_to_tell": 1}, "mean_difference": -0.06, "mean_absolute_difference_as_percent_of_the_mean_size": 1.4, "mean_absolute_difference_in_changes_between_members_as_percent_of_their_mean_size": 6.5}, "CCSD(T) against ωB97M-V": {"on_each_member's_sign": {"agree": 3, "disagree": 0}, "on_each_pair's_order": {"agree": 3, "disagree": 0}, "mean_difference": 0.02, "mean_absolute_difference_as_percent_of_the_mean_size": 0.5, "mean_absolute_difference_in_changes_between_members_as_percent_of_their_mean_size": 2.1}}}, {"quantity": "the adiabatic ionisation energy, in eV", "methods_and_checks": ["Single points in PySCF, in a triple-zeta basis with diffuse functions (quadruple zeta for CCSD(T)), on ωB97X-D3(BJ) structures, with a shared spin–orbit shift and, unless the value is vertical, zero-point energy. A member may never have been made. Each ion has the lowest form that any start reached. Other isomers weren't searched for, and may lie lower. The check that follows covers only the members that are marked as within it. On 23 measured adiabatic ionisation energies of transition metals' compounds (small oxides, carbonyls, Cp compounds and three monofluorides), ωB97M-V is off by a mean of 0.22 eV (2.9%), which passes the limit of 5% that was set beforehand, as do its trends."], "members": [{"member": "YH", "ωB97M-V": 6.35, "PBE0-D3(BJ)": 6.18, "r²SCAN-D4": 6.03, "B2GP-PLYP-D3(BJ)": 6.27, "CCSD(T)": 6.41}, {"member": "YH2", "ωB97M-V": 6.14, "PBE0-D3(BJ)": 6.22, "r²SCAN-D4": 6.23, "B2GP-PLYP-D3(BJ)": 6.2, "CCSD(T)": 6.2}, {"member": "YH3", "note": "YH3⁺ has 1 new H–H contact at a bonding distance (0.78 Å). So this value isn't comparable with an intact ion's.", "ωB97M-V": 7.47, "PBE0-D3(BJ)": 7.31, "r²SCAN-D4": 7.27, "B2GP-PLYP-D3(BJ)": 7.4, "CCSD(T)": 7.56}], "agreement": {"margin": 0.05, "all methods": {"on_each_member's_sign": {"agree": 3, "disagree": 0}, "on_each_pair's_order": {"agree": 2, "disagree": 1}}, "PBE0-D3(BJ) against ωB97M-V": {"on_each_member's_sign": {"agree": 3, "disagree": 0}, "on_each_pair's_order": {"agree": 2, "disagree": 0, "too_close_to_tell": 1}, "mean_difference": -0.0833, "mean_absolute_difference_as_percent_of_the_mean_size": 2.1, "mean_absolute_difference_in_changes_between_members_as_percent_of_their_mean_size": 18.8}, "r²SCAN-D4 against ωB97M-V": {"on_each_member's_sign": {"agree": 3, "disagree": 0}, "on_each_pair's_order": {"agree": 2, "disagree": 1}, "mean_difference": -0.143, "mean_absolute_difference_as_percent_of_the_mean_size": 3.1, "mean_absolute_difference_in_changes_between_members_as_percent_of_their_mean_size": 30.8}, "B2GP-PLYP-D3(BJ) against ωB97M-V": {"on_each_member's_sign": {"agree": 3, "disagree": 0}, "on_each_pair's_order": {"agree": 3, "disagree": 0}, "mean_difference": -0.03, "mean_absolute_difference_as_percent_of_the_mean_size": 1.1, "mean_absolute_difference_in_changes_between_members_as_percent_of_their_mean_size": 10.5}, "CCSD(T) against ωB97M-V": {"on_each_member's_sign": {"agree": 3, "disagree": 0}, "on_each_pair's_order": {"agree": 3, "disagree": 0}, "mean_difference": 0.07, "mean_absolute_difference_as_percent_of_the_mean_size": 1.1, "mean_absolute_difference_in_changes_between_members_as_percent_of_their_mean_size": 2.3}}}, {"quantity": "the adiabatic electron affinity, in eV", "methods_and_checks": ["Single points in PySCF, in a triple-zeta basis with diffuse functions (quadruple zeta for CCSD(T)), on ωB97X-D3(BJ) structures, with a shared spin–orbit shift and, unless the value is vertical, zero-point energy. A member may never have been made. Each ion has the lowest form that any start reached. Other isomers weren't searched for, and may lie lower. The check that follows covers only the members that are marked as within it. On 36 measured adiabatic electron affinities of transition metals' compounds (mostly oxides and carbonyls, with only two halides), ωB97M-V is off by a mean of 0.20 eV (9.8%), which passes the limit of 12% that was set beforehand, as do its trends."], "members": [{"member": "YH", "note": "In the reference determinant of B2GP-PLYP-D3(BJ), YH⁻ is a mixture of spins (⟨S²⟩ is 0.93, against 0.75 for a pure doublet), which makes B2GP-PLYP-D3(BJ) less sure.", "ωB97M-V": 0.2, "PBE0-D3(BJ)": 0.49, "r²SCAN-D4": 0.8, "B2GP-PLYP-D3(BJ)": 0.17, "CCSD(T)": 0.29}, {"member": "YH2", "note": "In the reference determinant of CCSD(T), YH2⁻ is a mixture of spins (⟨S²⟩ is 0.41, against 0.00 for a pure singlet), which makes CCSD(T) less sure.", "ωB97M-V": 0.82, "PBE0-D3(BJ)": 0.77, "r²SCAN-D4": 0.87, "B2GP-PLYP-D3(BJ)": 0.82, "CCSD(T)": 1.05}, {"member": "YH3", "ωB97M-V": 0.72, "PBE0-D3(BJ)": 0.9, "r²SCAN-D4": 0.97, "B2GP-PLYP-D3(BJ)": 0.84, "CCSD(T)": 0.89}], "agreement": {"margin": 0.05, "all methods": {"on_each_member's_sign": {"agree": 3, "disagree": 0}, "on_each_pair's_order": {"agree": 2, "disagree": 1}}, "PBE0-D3(BJ) against ωB97M-V": {"on_each_member's_sign": {"agree": 3, "disagree": 0}, "on_each_pair's_order": {"agree": 2, "disagree": 1}, "mean_difference": 0.14, "mean_absolute_difference_as_percent_of_the_mean_size": 29.9, "mean_absolute_difference_in_changes_between_members_as_percent_of_their_mean_size": 54.8}, "r²SCAN-D4 against ωB97M-V": {"on_each_member's_sign": {"agree": 3, "disagree": 0}, "on_each_pair's_order": {"agree": 2, "disagree": 1}, "mean_difference": 0.3, "mean_absolute_difference_as_percent_of_the_mean_size": 51.7, "mean_absolute_difference_in_changes_between_members_as_percent_of_their_mean_size": 88.7}, "B2GP-PLYP-D3(BJ) against ωB97M-V": {"on_each_member's_sign": {"agree": 3, "disagree": 0}, "on_each_pair's_order": {"agree": 2, "disagree": 0, "too_close_to_tell": 1}, "mean_difference": 0.03, "mean_absolute_difference_as_percent_of_the_mean_size": 8.6, "mean_absolute_difference_in_changes_between_members_as_percent_of_their_mean_size": 24.2}, "CCSD(T) against ωB97M-V": {"on_each_member's_sign": {"agree": 3, "disagree": 0}, "on_each_pair's_order": {"agree": 3, "disagree": 0}, "mean_difference": 0.163, "mean_absolute_difference_as_percent_of_the_mean_size": 28.2, "mean_absolute_difference_in_changes_between_members_as_percent_of_their_mean_size": 22.6}}}, {"quantity": "the peak of the total cross section for ionisation by electrons, in Å²", "methods_and_checks": ["The binary-encounter-Bethe (BEB) model, on PySCF's Hartree–Fock orbitals with its threshold moved to DFT's ionisation energy, or on G₀W₀'s levels from ωB97X-D3(BJ). Both have core potentials beyond Ne. On 1 measured peak cross section of a transition metal's compound, BEB on Hartree–Fock's levels is off by 0.30 Å² (2.0%), but that is too few to judge."], "members": [{"member": "YH", "BEB on Hartree–Fock's levels": 7.47, "BEB on G₀W₀'s levels": 7.8}, {"member": "YH2", "BEB on Hartree–Fock's levels": 6.99, "BEB on G₀W₀'s levels": 7.43}, {"member": "YH3", "BEB on Hartree–Fock's levels": 6.95, "BEB on G₀W₀'s levels": 7.14}], "agreement": {"BEB on G₀W₀'s levels against BEB on Hartree–Fock's levels": {"on_each_member's_sign": {"agree": 3, "disagree": 0}, "on_each_pair's_order": {"agree": 3, "disagree": 0}, "mean_difference": 0.32, "mean_absolute_difference_as_percent_of_the_mean_size": 4.5, "mean_absolute_difference_in_changes_between_members_as_percent_of_their_mean_size": 48.1}}}, {"quantity": "the mean static electronic polarisability, in Å³", "methods_and_checks": ["ωB97M-V without its VV10 term, in PySCF, with all electrons in x2c-TZVPPall and diffuse functions. The polarisability is the electronic part alone, from the dipole in small static fields. The check that follows covers only the members that are marked as within it. On 16 measured polarisabilities (of hydrides, halides, three metallocenes and OsO4), ωB97M-V is off by a mean of 0.31 Å³ (3.6%), which passes the limit of 6% that was set beforehand, as do its trends."], "members": [{"member": "YH", "ωB97M-V": 18.7}, {"member": "YH2", "ωB97M-V": 15.6}, {"member": "YH3", "ωB97M-V": 7.7}]}]}